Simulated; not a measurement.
{"formula": "TiO2", "space_group": "C2/m", "property": "point defect", "of": {"defect": "Al on Ti's site", "site": ["Ti", "4i", 0.1944, 0, 0.7827]}, "method": {"name": "DD-RSH-CAM supercell at one k-point, with the atoms held where r²SCAN left them after a search in PBEsol, and corrected for its size", "program": "VASP 6.6.1, with our DFT code for the band gap and the permittivities, and pydefect 0.10.1 for the correction", "known_error": "Four deep acceptors' levels were 0.4 to 1.2 eV deeper than measured."}, "notes": ["VASP then ran DD-RSH-CAM on three of the defect's structures and on the perfect cell, with the atoms held. Those are the states that were stable in r²SCAN or might become so, and the hybrid hasn't tested any other charge. The valence-band top is the perfect cell's highest level, moved by r²SCAN's step from its k-point to the true top, and the gap of 5.5 eV is DD-RSH-CAM's by our DFT code. DD-RSH-CAM's share of exact exchange falls from 100% at short range to 18% at long range, which is the inverse of the crystal's electronic permittivity, and is half way between at 0.3 Å. Where a band edge is made of d levels whose shell isn't full, DD-RSH-CAM's gap can be far too wide: by 1 to 3 eV in the monoxides from MnO to NiO (Liu et al., 2020, J. Phys.: Condens. Matter 32, 015502). In our tests it is 0.7 eV too wide in TiO₂, whose shell is empty, and in LiCoO₂, whose cobalt has no moment, it is 6.5 eV where HSE06 gives 4.2.", "Each charge's spin was chosen in PBEsol, at a k-point that splits degenerate levels, so a higher one may be the true one. Only the nearest neighbours are listed, so longer bonds may be left out.", "The remaining notes are on the crystal's structure and ground state.", "In a wide-gap oxide of Ti, V, Nb, Ta, Mo or W, the gap in r²SCAN is typically 0 to 15% below the measured edge of absorption, by our tests."], "caution": "Some of these results are doubtful; see the notes after them.", "values": {"host_band_gap_eV": 5.48, "stable_charges": null, "transition_levels": [{"charges": "+1/0", "above_valence_band_eV": null, "below_conduction_band_eV": null}, {"charges": "0/-1", "above_valence_band_eV": 2.16, "below_conduction_band_eV": 3.32}]}, "structure": {"cell": {"a": 12.187, "b": 3.733, "c": 6.561, "beta": 107.01}, "sites": [["Ti", "4i", 0.1007, 0, 0.2097], ["Ti", "4i", 0.1944, 0, 0.7827], ["O", "4i", 0.0583, 0, 0.8705], ["O", "4i", 0.133, 0, 0.5036], ["O", "4i", 0.264, 0, 0.1531], ["O", "4i", 0.3615, 0, 0.7942]], "relaxed_in": "r²SCAN", "starting_structure": "a calculated one from the Materials Project"}, "ground_state": {"method": "r²SCAN", "program": "our DFT code", "energy_above_hull_meV_per_atom": 0, "magnetic_order": "none"}, "notes_on_the_results": {"notes": ["Charges from +1 to −1 were calculated, in a supercell of 96 atoms whose images lie 9.9 Å apart. There, at one mean-value k-point, away from Γ, VASP relaxed eight defect structures with PBEsol, and then, with r²SCAN, the best at each charge that the defect held. A relaxation stops, often at its first step in the second functional, once it is predicted to gain under 4 meV more in the first or 8 meV in the second, and that gain is counted. One that runs out of steps may have up to 50 meV left. The size correction (after Kumagai and Oba) uses a static permittivity of 26 to 32 by axis. Of two sites it is on the one that is lowest at a charge of −1, by 0.07 eV in PBEsol. Its other charges were started only there, and on another site its levels may differ.", "The study in r²SCAN has these doubts. At a charge of +1, but for the move of the valence-band top to HSE06's, holes are bound hardly more deeply than in the perfect crystal, if at all, and may lie on the host. So that charge isn't counted. Whether a charge more positive than 0 is stable isn't known, since that turns on an energy that this method can't give. The hybrid ran only on its structures, so a level beside a charge of +1 isn't settled here either.", "As the Fermi level rises through the gap, the defect's charge seems to go from +1 to 0, then −1. (+1/0) isn't settled, and came out 1.64 eV above the valence-band top and 3.83 eV below the conduction-band bottom. (0/−1) lies 2.16 eV above the valence-band top and 3.32 eV below the conduction-band bottom.", "Counting from the valence-band top, the study from r²SCAN's energies, in HSE06's gap of 4.4 eV, has (+1/0) at 0.77 eV; (0/−1) at 1.13 eV. That puts (+1/0) 3.61 eV and (0/−1) 3.24 eV below HSE06's conduction-band bottom. Not all of that study's levels are settled.", "At a charge of −1, it has 6 O at 1.83 to 2.12 Å, where Ti had 5 O at 1.76 to 2.02 Å. At a charge of 0, with one unpaired electron and 76% of the atoms' spin on one O, it has 6 O at 1.86 to 2.03 Å, where Ti had 5 O at 1.76 to 2.02 Å. At a charge of +1, with two unpaired electrons and 75% of the atoms' spin on two O, it has 6 O at 1.83 to 2.00 Å, where Ti had 5 O at 1.76 to 2.02 Å.", "At a charge of 0, DD-RSH-CAM leaves a force of 1.1 eV/Å, net of any in the perfect cell, on an atom, so that state might gain up to some tenths of an eV by relaxing.", "Another form of this crystal is 2 meV per atom lower, so this one may be unstable to a distortion that this supercell can't hold."]}, "run_times": {"this_property": ["Our DFT code, r²SCAN DFPT permittivity and Born charges with their ground state (12 atoms, 72 k-points, further k-points of its own for the field's response): 15 s on 16 vCPUs (Intel Xeon).", "Our DFT code, RPA@r²SCAN dielectric matrix at one q-point with its ground state (12 atoms, 6 k-points, 1,281 empty bands, 150 eV screening cutoff): 19 s on 16 vCPUs (AMD EPYC).", "Our DFT code, DD-RSH-CAM single point (12 atoms, 36 k-points): 31 s on 16 vCPUs (AMD EPYC).", "Our DFT code, DD-RSH-CAM's screened stand-in single point with band energies (12 atoms, 36 k-points, bands at 6 k-points): 70 s on 16 vCPUs (AMD EPYC).", "Our DFT code, r²SCAN single point (12 atoms, 72 k-points): 7 s on 4 vCPUs (AMD EPYC).", "Our DFT code, HSE06 single point with band energies (12 atoms, 36 k-points, bands at 6 k-points): 52 s on 16 vCPUs (AMD EPYC).", "Our DFT code, r²SCAN single point with band energies (12 atoms, 135 k-points, bands at 4 k-points): 7 s on 4 vCPUs (AMD EPYC).", "Our DFT code, r²SCAN DFPT Γ-point phonons, permittivity and Born charges with their ground state (12 atoms, 72 k-points, further k-points of its own for the field's response): 17 s on 16 vCPUs (AMD EPYC).", "pydefect, finite-size charge corrections, 10 runs: 2 to 4 s each on 4 vCPUs (Intel Xeon), summing to 24 s.", "Its runs, timed or not, include those on the perfect crystal, and the semilocal search for the defect's structures."]}}